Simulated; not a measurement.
{"formula": "Au2GaAl", "space_group": "P2_1/c", "property": "relaxed structure and formation energy", "method": {"name": "r²SCAN", "program": "our DFT code", "known_error": "On alloys and other crystals with few anions or none in our tests, it missed measured formation enthalpies by 0.05 eV per atom and volumes by 1.5% on average. Its competing phases and elements may have used any of our builds. Put on one zero, their energies agreed within 0.13 meV per atom in nine of ten, but about one magnetic run in fifty ended in another state."}, "notes": ["A learned potential took the relaxation's first steps, and DFT finished it. No distortion of lower symmetry was looked for, except any that an order of spins or orbitals brings, so the crystal may be unstable against one.", "The values with spin–orbit coupling rest on a further run, with no atom moved. All the others leave it out. In our tests on six compounds, our DFT code and VASP differed by 0.01 eV per atom on average in the coupling's effect on the formation energy.", "The hull is built from a list of measured and predicted phases of these elements, in the same method. Most of those were relaxed by a learned potential and then loosely by DFT, which in a few left the potential's cell as it was.", "In our tests the cohesive energies of 22 transition metals missed by 0.4 eV per atom on average, and a compound carries its elements' errors in proportion.", "The states at the Fermi level are averaged over about 0.1 eV.", "A label such as Au1 counts that element's sites, in the structure's order.", "The formation energy is relative to fcc Au, α-Ga and fcc Al.", "Our list of phases has no other structure of this formula, so none was compared."], "values": {"formation_energy_eV_per_atom": -0.254, "energy_above_hull_meV_per_atom": 60, "cohesive_energy_eV_per_atom": 3.57, "band_gap_eV": 0.0, "states_at_fermi_level_per_eV_per_atom": 0.32, "unenhanced_sommerfeld_coefficient_mJ_per_K2_per_mol_of_atoms": 0.74, "density_g_per_cm3": 10.86, "volume_Å3_per_atom": 18.75, "magnetic_order": "none", "formation_energy_with_spin_orbit_eV_per_atom": -0.276, "band_gap_with_spin_orbit_eV": 0.0, "states_at_fermi_level_with_spin_orbit_per_eV_per_atom": 0.31, "dimensions_of_bonding": 3, "is_polar": false, "nearest_neighbours_Å": {"Au–Al": 2.55, "Au–Ga": 2.55}, "neighbours": {"Au1": "4 Al at 2.58 to 2.68 Å, 2 Ga at 2.71 and 2.83 Å and 5 Au (1 at 3.00, 3 at 3.12 and 1 at 3.15 Å)", "Au2": "2 Al at 2.55 and 2.56 Å, 3 Ga (1 at 2.55, 1 at 2.64 and 1 at 2.66 Å) and 4 Au (1 at 3.00, 1 at 3.15 and 2 at 3.16 Å)", "Ga": "5 Au at 2.55 to 2.83 Å, 1 Al at 2.87 Å and 1 Ga at 3.04 Å", "Al": "6 Au at 2.55 to 2.68 Å, 1 Ga at 2.87 Å and 1 Al at 2.90 Å"}, "lowest_mixture_of_other_formulas": [{"formula": "AuGa", "space_group": "Pnma", "share_of_atoms": 0.5, "formation_energy_eV_per_atom": -0.219, "structure_is_from": "the Materials Project"}, {"formula": "Au7Al4", "space_group": "P2_1/m", "share_of_atoms": 0.275, "formation_energy_eV_per_atom": -0.349, "structure_is_from": "our own calculations"}, {"formula": "AuAl2", "space_group": "Fm-3m", "share_of_atoms": 0.225, "formation_energy_eV_per_atom": -0.483, "structure_is_from": "the Materials Project"}], "energy_above_that_mixture_meV_per_atom": 60}, "structure": {"cell": {"a": 7.601, "b": 6.697, "c": 6.092, "beta": 104.62}, "sites": [["Au", "4e", 0.1112, 0.1984, 0.0214], ["Au", "4e", 0.3164, 0.6874, 0.6091], ["Ga", "4e", 0.359, 0.0533, 0.7826], ["Al", "4e", 0.1171, 0.5521, 0.8544]], "relaxed_in": "r²SCAN", "before_relaxation": {"source": "a calculated one from the Alexandria database", "space_group": "P2_1/c", "cell": {"a": 8.118, "b": 6.569, "c": 6.013, "beta": 103.62}, "sites": [["Au", "4e", 0.1162, 0.1972, 0.0229], ["Au", "4e", 0.3234, 0.6907, 0.6158], ["Ga", "4e", 0.3634, 0.0698, 0.783], ["Al", "4e", 0.1114, 0.5674, 0.853]]}}, "notes_on_the_results": {"notes": ["No lower state came from starting with parallel spins."]}, "run_times": {"relaxation_and_ground_state": ["The learned potential PET-MAD, first guess at the structure, which DFT may not use (16 atoms): 10 s on 4 vCPUs (Intel Xeon).", "Our DFT code, r²SCAN single point (16 atoms, 36 k-points, spin-polarised): 45 s on 4 vCPUs (Intel Xeon).", "Our DFT code, r²SCAN single point, 4 runs (16 atoms): from 5 s (120 k-points, light settings) to 15 s (120 k-points, spin-polarised, light settings) on 16 vCPUs, summing to 42 s.", "Our DFT code, r²SCAN relaxation, 2 runs (16 atoms, 6 steps): 22 s (300 k-points) and 29 s (120 k-points) on 16 vCPUs.", "Our DFT code, r²SCAN single point with band energies (16 atoms, 150 k-points, bands at 224 k-points): 17 s on 16 vCPUs (AMD EPYC).", "Our DFT code, r²SCAN single point with density of states (16 atoms, 60 k-points, 480-point k-mesh for the density of states): 16 s on 16 vCPUs (AMD EPYC).", "Our DFT code, r²SCAN+SOC single point with density of states (16 atoms, 60 k-points, 480-point k-mesh for the density of states): 85 s on 16 vCPUs (Intel Xeon).", "Together these used 60 vCPU-minutes."]}}